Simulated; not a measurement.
{"what": "the O 1s and Si 2p XPS lines at a defect", "defect": "interstitial O", "place": "0.3 Å into the Si from interface 1, Si(110) under SiO₂", "stack": "SiO₂ on Si(110)", "series": ["XPS lines: interstitial O in a stack of SiO₂ on Si(110), by its depth at interface 1, Si(110) under SiO₂"], "model": "The clean cell has 231 atoms and is 10.9 × 11.5 Å in the plane. It repeats 19 Å of Si and 12 Å of amorphous SiO₂, with no vacuum. In the plane the Si has r²SCAN's lattice constant (a = 5.444 Å). The film is one small, fully bonded network of about 2.3 g/cm³, which stands in for the glass. The channel's atoms with one, two and three bonds to O number 10, 1 and 0 at interface 1, and 10, 0 and 0 at interface 2. The cell is one of 48 networks that were annealed by switching bonds under a model of springs, with six H atoms on chosen sorts of site. The learned potential PET-MAD relaxed the lowest, and r²SCAN chose among eight for a low energy, a clean gap, a small field in the channel and a usual density. The cell was aged until 47 anneals and pushes with PET-MAD proposed nothing that r²SCAN put 0.01 eV lower. r²SCAN then relaxed its atoms and its period. A real interface has many local structures, and this is only one.", "method": "XPS binding energies by ΔSCF in VASP 6.6.1, with plane waves to 420 eV and PAW potentials, in the screened hybrid HSE06, the meta-GGA r²SCAN and the GGA PBEsol, each self-consistent. A binding energy is the total energy with one core electron taken from one atom, less the ground state's, with the atoms held. The valence electrons relax about the hole. The hole is spherical and has no spin, and the other core electrons are frozen, so there are no multiplets, spin–orbit splittings, satellites or widths. The structures were relaxed beforehand in our DFT code's HSE06. The runs have the one k-point (¼, ¼, ¼). The electron leaves the cell, and the hole's periodic images are removed by this study's own solution of Komsa and Pasquarello's model, with the layers' calculated optical permittivities. That leaves a lone hole at its nearest interface, with the thick layer on each side going on for ever, and with any layer of under 8.5 Å between them as it is. No layer has free carriers. The defect has the lowest form that a search found near its site, from starts that were built by rule or proposed by learned potentials. It's named as it was built, and its bonds show what it became. Only a few of the added and near atoms have a hole. Most near ones were picked for a bond to an added atom or for the largest change of their potential in our DFT code, so they aren't typical. Each charge has the spin that a search for lower electronic states found in our DFT code, and keeps it with the hole. Of the charges that stayed at the defect, those given are up to three that HSE06 has lowest as the Fermi level crosses the gap of Si, with the one at its top, and the neutral one of a bare O vacancy. None under −4 was tried, and those over +4 only for some impurities and added protons. The defect's own images are removed by that model too, with static permittivities, and its cell is lined up with the clean stack at the far atoms. The PAW files are H, O and Si_GW. VASP's warning from BRMIX comes once, as a charged cell's run starts from neutral atoms' densities, and is harmless there. Where mixing didn't settle, a run went on by direct minimisation, and any error from FEXCP is that first try's.", "known_errors": "Against measurements, this study's HSE06 values (r²SCAN's at metals) were off on average by 0.32 eV (28.4%) in 55 shifts of atoms at interfaces or defects (with the right sign in 50 of the 51 of 0.3 eV or more), 0.33 eV (12.1%) in 16 shifts between layers (with the right sign in 16 of the 16 of 0.3 eV or more) and 0.42 eV (42% of a typical shift of 1 eV) in 38 lines counted from another element's or from a metal's Fermi level. Our marks are 25% with nine right signs in ten for each of the first two groups, and 0.5 eV for the third. By those, the first misses. Without GeO₂'s values, whose miss led us to change Ge's PAW file, the first group was 0.29 eV (26.6%) off, and the first misses. 49 more measured values have no calculated one. A measured peak's assignment to a bonding is itself often inferred, and some were measured on another shell, as Ga's and Ge's 3d. Of the shifts in the first two groups, O's 12 were 0.50 eV (32.1%) off; Si's 36 were 0.20 eV (10.8%) off. As a test of the frozen core, HSE06's shifts between gas molecules were set against all-electron ΔSCF in PySCF: O 1s was, on average over 15 shifts, 0.02 eV (1%) off; Si 2p was, on average over 5 shifts, 0.26 eV (12%) too large. In r²SCAN, a cell of twice the area moved six shifts in three clean stacks by up to 0.04 eV (4% of a shift of 1 eV), and a 4 × 4 mesh of k-points by up to 0.01. A shift between two layers includes this model's interface dipole. Its error can only be judged from the band offsets, which have the functional's own error too. In our DFT code's HSE06 its barrier for holes from Si into amorphous SiO₂, as a mean over its interfaces, is 0.91 eV (20%) under the median of 4 laboratories' measurements. Over this study's defects the size checks average 0.02, 0.03 and 0.07 eV at charges 0, ±1 and ±2 (about 9, 3 and 6% of the initial-state changes), though far-reaching forms have none. At ±3 and ±4, where few have one, the correction for the defect's images averages 0.4 eV (25%). No higher charge has one, so those are the least sure. ", "conventions": "A shift is positive where the binding energy is higher, and counts from a layer's mean line in the clean stack: O 1s from that of the amorphous SiO₂ and Si 2p from that of the Si. A mean line is that of the layer's regular inner atoms, with their mean initial state and the mean screening of up to three of them. A shift's initial-state part is that of the core's Kohn–Sham level in the ground state, and its final-state part is the rest, which comes from how the hole is screened. Each binding energy is calculated as a difference from the same line in a gas, and put on an absolute scale by the measured O 1s at 539.9 eV in H₂O (as given in Huang, J. Chem. Theory Comput., 20, 7990, 2024) and Si 2p at 107.3 eV in SiH₄ (as given in Ozaki, arXiv:1607.05544, 2016). A shift uses no measured value. The valence edge of Si is its bulk's, at the layer's middle in the clean stack, in each functional's own bands, and a crystal's includes spin–orbit coupling. Its distance from this cell's last filled level is our DFT code's, with r²SCAN's for PBEsol. A measurement from the Fermi level is higher by that level's height over the edge. An IAO charge is an atom's charge in our DFT code's intrinsic atomic orbitals, in HSE06, without the hole. Atoms keep their numbers in the clean stack. A depth counts from the plane that divides two layers, which an interface's own atoms can lie on either side of. Both interfaces are Si(110) under SiO₂. Added atoms follow the last. A change is an atom's binding energy with the defect, less its own in the clean stack. Places in Å count from the defect's centre, with z across the layers. A size check is what a cell of twice the area, relaxed again, would add to a line's initial-state part, going by the potential at that atom in our DFT code's HSE06. The values don't include it.", "mean_lines_of_the_clean_stack": [{"line": "Si 2p", "layer": "Si", "inner_atoms": 72, "of_which_a_hole_counts_in_the_mean": 1, "shift_eV": "the zero", "Si 2p binding energy from the valence edge of Si, eV": {"HSE06": 99.14, "r²SCAN": 99.28, "PBEsol": 99.59}, "standard_deviation_of_their_initial_state_shifts_in_PBEsol_eV": 0.04, "slope_of_the_layer's_initial_state_shifts_along_z_in_PBEsol_eV_per_nm": 0.02, "part of the line that is screening by the other layers, in the continuum model, eV": 0.02}, {"line": "Si 2p", "layer": "amorphous SiO₂", "inner_atoms": 17, "of_which_a_hole_counts_in_the_mean": 3, "shift_eV": {"HSE06": 3.9, "r²SCAN": 4.02, "PBEsol": 3.65}, "Si 2p binding energy from the valence edge of Si, eV": {"HSE06": 103.04, "r²SCAN": 103.3, "PBEsol": 103.24}, "standard_deviation_of_their_initial_state_shifts_in_PBEsol_eV": 0.13, "slope_of_the_layer's_initial_state_shifts_along_z_in_PBEsol_eV_per_nm": 0.04, "part of the line that is screening by the other layers, in the continuum model, eV": -0.26}, {"line": "O 1s", "layer": "amorphous SiO₂", "inner_atoms": 34, "of_which_a_hole_counts_in_the_mean": 3, "shift_eV": "the zero", "O 1s binding energy from the valence edge of Si, eV": {"HSE06": 532.06, "r²SCAN": 532.38, "PBEsol": 532.55}, "standard_deviation_of_their_initial_state_shifts_in_PBEsol_eV": 0.11, "slope_of_the_layer's_initial_state_shifts_along_z_in_PBEsol_eV_per_nm": 0.04, "part of the line that is screening by the other layers, in the continuum model, eV": -0.22}], "the_same_atoms_in_the_clean_stack": [{"atom": "Si109", "place": "0.9 Å into the Si from interface 1", "bonds_angstrom": {"O197": 1.646, "Si118": 2.342, "Si100": 2.37, "Si112": 2.386}, "iao_charge": 0.52, "Si 2p shift, eV": {"HSE06": 0.88, "r²SCAN": 0.89, "PBEsol": 0.78}, "parts_of_PBEsol's_shift_eV": {"initial_state": 0.41, "final_state": 0.37}}, {"atom": "Si112", "place": "1.0 Å into the Si from interface 1", "bonds_angstrom": {"O161": 1.65, "Si119": 2.347, "Si101": 2.377, "Si109": 2.386}, "iao_charge": 0.51, "Si 2p shift, eV": {"HSE06": 0.83, "r²SCAN": 0.83, "PBEsol": 0.74}, "parts_of_PBEsol's_shift_eV": {"initial_state": 0.37, "final_state": 0.37}}, {"atom": "O193", "place": "0.4 Å into the amorphous SiO₂ from interface 1", "bonds_angstrom": {"Si155": 1.612, "Si118": 1.653}, "bond_angles_degrees": [151], "iao_charge": -0.91, "O 1s shift, eV": {"HSE06": -0.86, "r²SCAN": -0.86, "PBEsol": -0.88}, "parts_of_PBEsol's_shift_eV": {"initial_state": 0.13, "final_state": -1.01}}], "with_the_defect": [{"charge": "0", "net_spin_moment_mu_B": 0, "Fermi levels at which our DFT code's HSE06 has it lowest of the charges that stayed at the defect, in eV over the valence edge of Si where that layer comes nearest, in a gap of 1.13 eV": [0.0, 1.13], "place": "0.3 Å into the Si from interface 1", "new_bonds_angstrom": {"Si109–O232": 1.62, "Si112–O232": 1.62}, "broken_bonds_angstrom": {"Si109–Si112": 3.01}, "atoms_with_a_hole": [{"atom": "O232", "which": "added", "place": "0.3 Å into the Si from interface 1", "bonds_angstrom": {"Si112": 1.616, "Si109": 1.624}, "bond_angles_degrees": [136], "iao_charge": -0.89, "O 1s shift, eV": {"HSE06": -1.22, "r²SCAN": -1.21, "PBEsol": -1.2}, "parts_of_PBEsol's_shift_eV": {"initial_state": 0.02, "final_state": -1.22}, "size_check_eV": 0.02}, {"atom": "Si109", "which": "bonded to the added O", "place": "0.9 Å into the Si from interface 1", "bonds_angstrom": {"O197": 1.615, "O232": 1.624, "Si118": 2.307, "Si100": 2.351}, "iao_charge": 1.03, "Si 2p shift, eV": {"HSE06": 1.44, "r²SCAN": 1.49, "PBEsol": 1.31}, "parts_of_PBEsol's_shift_eV": {"initial_state": 0.55, "final_state": 0.76}, "change_eV": {"HSE06": 0.56, "r²SCAN": 0.6, "PBEsol": 0.53}, "parts_of_PBEsol's_change_eV": {"initial_state": 0.14, "final_state": 0.39}, "size_check_eV": 0.03}, {"atom": "Si112", "which": "bonded to the added O", "place": "1.0 Å into the Si from interface 1", "bonds_angstrom": {"O232": 1.616, "O161": 1.622, "Si119": 2.318, "Si101": 2.347}, "iao_charge": 1.03, "Si 2p shift, eV": {"HSE06": 1.36, "r²SCAN": 1.41, "PBEsol": 1.23}, "parts_of_PBEsol's_shift_eV": {"initial_state": 0.48, "final_state": 0.75}, "change_eV": {"HSE06": 0.53, "r²SCAN": 0.57, "PBEsol": 0.5}, "parts_of_PBEsol's_change_eV": {"initial_state": 0.11, "final_state": 0.39}, "size_check_eV": 0.04}, {"atom": "O193", "which": "3.2 Å from the defect's centre", "place": "0.4 Å into the amorphous SiO₂ from interface 1", "bonds_angstrom": {"Si155": 1.61, "Si118": 1.651}, "bond_angles_degrees": [153], "iao_charge": -0.91, "O 1s shift, eV": {"HSE06": -0.88, "r²SCAN": -0.88, "PBEsol": -0.88}, "parts_of_PBEsol's_shift_eV": {"initial_state": 0.11, "final_state": -0.99}, "change_eV": {"HSE06": -0.02, "r²SCAN": -0.01, "PBEsol": -0.01}, "parts_of_PBEsol's_change_eV": {"initial_state": -0.02, "final_state": 0.01}, "size_check_eV": 0.02}], "near_atoms_angstrom": {"O232": [0.0, 0.0, 0.0], "Si112": [-0.66, 1.32, -0.66], "Si109": [0.91, -1.24, -0.52], "O197": [1.9, -1.55, 0.71], "O161": [-1.8, 1.8, 0.39], "Si118": [-0.66, -2.93, -0.63], "O193": [-1.52, -2.71, 0.76], "Si119": [0.93, 3.0, -0.72], "Si101": [-1.94, 1.0, -2.6], "Si100": [2.17, -0.93, -2.48], "O177": [-1.97, -0.92, 2.72], "O186": [1.81, 3.03, 0.69], "Si155": [-2.62, -1.94, 1.66], "O170": [-3.61, -1.07, 0.73], "Si154": [2.77, -2.3, 1.83], "Si137": [-2.28, 3.15, 1.13], "H121": [4.04, 0.93, 0.63]}, "PBEsol's initial-state changes of the near atoms' lines, with no hole, eV": {"Si112 2p": 0.11, "Si109 2p": 0.14, "O197 1s": -0.08, "O161 1s": -0.06, "Si118 2p": -0.19, "O193 1s": -0.02, "Si119 2p": -0.13, "Si101 2p": -0.17, "Si100 2p": -0.09, "O177 1s": -0.03, "O186 1s": -0.01, "Si155 2p": -0.02, "O170 1s": -0.01, "Si154 2p": -0.05, "Si137 2p": -0.07}}], "agreement_of_the_functionals_on_the_changes": {"margin": 0.1, "all methods": {"on_each_atom's_sign": {"agree": 2, "disagree": 0, "too_close_to_tell": 1}, "on_each_pair's_order": {"agree": 2, "disagree": 0, "too_close_to_tell": 1}}, "r²SCAN against HSE06": {"on_each_atom's_sign": {"agree": 2, "disagree": 0, "too_close_to_tell": 1}, "on_each_pair's_order": {"agree": 2, "disagree": 0, "too_close_to_tell": 1}, "mean_difference": 0.03, "mean_absolute_difference_as_percent_of_the_mean_size": 8.1, "mean_absolute_difference_in_changes_between_atoms_as_percent_of_their_mean_size": 5.2}, "PBEsol against HSE06": {"on_each_atom's_sign": {"agree": 2, "disagree": 0, "too_close_to_tell": 1}, "on_each_pair's_order": {"agree": 2, "disagree": 0, "too_close_to_tell": 1}, "mean_difference": -0.0167, "mean_absolute_difference_as_percent_of_the_mean_size": 6.3, "mean_absolute_difference_in_changes_between_atoms_as_percent_of_their_mean_size": 6.9}}, "median minutes for one hole on 32 CPUs, with each functional starting from the last one's orbitals": {"PBEsol": 3.1, "r²SCAN": 4.0, "HSE06": 13.1}, "run_times": ["single points of the ground state in VASP, in PBEsol, then r²SCAN, then HSE06, 2 runs (231 to 232 atoms): 1,434 to 1,645 s each on 32 vCPUs (AMD EPYC).", "single points with a core hole in VASP, in PBEsol, then r²SCAN, then HSE06, 14 runs (231 to 232 atoms): 803 to 1,592 s each on 32 vCPUs (AMD EPYC, Intel Xeon)."]}